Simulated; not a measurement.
{"formula": "AlTa7N8", "space_group": "Fm-3m", "property": "core-level shift in X-ray photoemission", "of": {"line": "Al 2p", "reference": "aluminium, in space group 225"}, "method": {"name": "r²SCAN without spin–orbit coupling, with a core electron lifted to the Fermi level on one atom in a supercell of 64 atoms, and the valence electrons relaxed (ΔSCF). Our own script subtracts the reference crystal's result", "program": "VASP 6.6.1", "known_error": "In our tests on 43 lines of metals it missed the measured shifts by 0.3 eV on average, and Pd's and Pt's in intermetallics were about 0.6 too high."}, "notes": ["A positive shift is a higher binding energy than the reference's. The initial-state part is from the level's depth in the ground state, and the screening part is positive where the hole is screened less well than in the reference. Satellites, vibrations and surfaces are left out.", "The level's depth is from the crystal's own cell, and the screening part from two runs of the supercell with the same settings, with the hole and without. There the hole's atom is a species of its own, and the others may have softer PAW files.", "The reference was calculated at its measured structure."], "values": {"binding_energy_from_the_fermi_level_eV": 74.15, "binding_energy_shift_eV": 1.45, "initial_state_part_eV": 1.02, "screening_part_eV": 0.44, "counted_from": "the Fermi level", "reference_counted_from": "the Fermi level"}, "structure": {"cell": {"a": 8.722}, "sites": [["Al", "4a", 0, 0, 0], ["Ta", "4b", 0.5, 0.5, 0.5], ["Ta", "24d", 0, 0.25, 0.25], ["N", "8c", 0.25, 0.25, 0.25], ["N", "24e", 0.2285, 0, 0]], "relaxed_in": "r²SCAN", "starting_structure": "an ordered model of a disordered alloy, made by putting other elements into a structure from the Materials Project or the Crystallography Open Database and relaxing it with the learned potential PET-OMat"}, "ground_state": {"method": "r²SCAN", "program": "our DFT code", "energy_above_hull_meV_per_atom": 373, "magnetic_order": "none"}, "run_times": {"this_property": ["VASP, r²SCAN ground state with its core levels, 2 runs: 12 s (1 atom, 23×23×23 k-mesh) and 70 s (16 atoms, 8×8×8 k-mesh) on 16 vCPUs.", "VASP, r²SCAN ΔSCF core-level binding energy from a ground state and a core-hole run, 2 runs: 77 s (27 atoms, 4×4×4 k-mesh) and 6.1 min (64 atoms, 32 k-points) on 16 vCPUs (AMD EPYC).", "Together these used 2.3 vCPU-hours.", "Its runs, timed or not, include those on its reference."]}}